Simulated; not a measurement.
{"formula": "GdPtF7", "space_group": "P2_1/c", "property": "magnetic ground state among collinear orders", "method": {"name": "r²SCAN", "program": "dft", "known_error": "On compounds whose moments are Gd's in our tests, it told rightly whether a magnet has a net moment or is an antiferromagnet in 74 of 88, and gave a net moment to 14 of the 68 antiferromagnets. Its competing phases and elements may have used any of our builds. Put on one zero, their energies agreed within 0.13 meV per atom in nine of ten, but about one magnetic run in fifty ended in another state."}, "notes": ["The moments are spins alone, and a site's is that within a sphere whose radius is about 0.4 of its atom's shortest bond.", "The values with spin–orbit coupling rest on a further run, with no atom moved and the spins started along c. All the others leave it out.", "The gap of a halide in r²SCAN is typically 25 to 35% too narrow, by our tests.", "With spin–orbit coupling a gap in r²SCAN is usually too narrow, so it needn't be nearer the real one than the gap without."], "caution": "Some of these results are doubtful; see the notes after them.", "values": {"magnetic_order": "antiferromagnetic", "kind_of_order_is_decided_in_this_method": false, "net_moment_μB_per_formula_unit": 0.0, "site_moments_μB": {"Gd": [6.84, -6.84]}, "with_spin_orbit": {"sizes_of_spin_moments_μB": {"Gd": 6.81}}, "without_it_on_the_same_k_points": {"sizes_of_spin_moments_μB": {"Gd": 6.84}}, "list_of_orders": [{"order": "the ground state's order (spins opposed in all of the Gd–Gd pairs at 4.22 Å, none at 6.01 Å and all at 6.36 Å)", "energy_meV_per_magnetic_atom": -0.3}, {"order": "spins opposed in all of the Gd–Gd pairs at 4.22 Å, none at 6.01 Å and none at 6.36 Å", "energy_meV_per_magnetic_atom": -0.3}, {"order": "spins opposed in all of the Gd–Gd pairs at 4.22 Å, all at 6.01 Å and 1/3 at 6.36 Å", "energy_meV_per_magnetic_atom": -0.3}, {"order": "spins opposed in all of the Gd–Gd pairs at 4.22 Å, all at 6.01 Å and 2/3 at 6.36 Å", "energy_meV_per_magnetic_atom": -0.3}, {"order": "parallel spins", "energy_meV_per_magnetic_atom": 0}]}, "structure": {"cell": {"a": 8.916, "b": 5.493, "c": 12.008, "beta": 117.96}, "sites": [["Gd", "4e", 0.1874, 0.2386, 0.264], ["Pt", "4e", 0.2721, 0.7426, 0.0424], ["F", "4e", 0.0264, 0.7452, 0.9504], ["F", "4e", 0.0355, 0.5995, 0.7312], ["F", "4e", 0.2572, 0.5581, 0.1744], ["F", "4e", 0.275, 0.0374, 0.1318], ["F", "4e", 0.2766, 0.0588, 0.4594], ["F", "4e", 0.2924, 0.5675, 0.414], ["F", "4e", 0.4824, 0.2288, 0.3617]], "relaxed_in": "r²SCAN", "starting_structure": "a calculated one from the Materials Project"}, "ground_state": {"method": "r²SCAN", "program": "dft", "energy_above_hull_meV_per_atom": 0}, "notes_on_the_results": {"notes": ["By their coarse meshes of k-points, the list's energies can be several meV off.", "The lowest orders that were compared lie within 1 meV per magnetic atom of each other, so in this method the crystal would order only below about 10 K, if at all, unless other pairs of spins couple more strongly.", "The magnetic order is undecided, since the lowest states are too close to rank with confidence. One of them has a net moment of 3.5 μB per formula unit, and the values are for another. Spins are opposed in all of the Gd–Gd pairs at 4.22 Å and in none at 5.49 Å. The spins form alternating (100) layers, 3.0 to 4.9 Å apart. The pairs that F bridges at over 140° are Gd–F–Gd at 4.22 Å (145°), all opposed.", "This is the lowest state found from 13 collinear starts. The list's distances and energies, per Gd, are from rougher runs with fewer k-points, on the structure relaxed from parallel spins. With the full k-points, and relaxed only where that promised a gain, this state lies 0.3 meV per Gd below parallel spins. Relaxing this order promised next to no gain, so its structure is the one to which the parallel start relaxed. The list leaves out further states, from −0.2 up.", "The ground state's band edges weren't searched for again with spin–orbit coupling, so its gap with that may be too wide."]}}